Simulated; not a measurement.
{"formula": "SbO2H5Cl6", "space_group": "C2/c", "property": "relaxed structure and formation energy", "method": {"name": "r²SCAN+rVV10", "program": "dft", "known_error": "On molecular and organic crystals with hydrogen in our tests, none with a Hubbard U, it put 14 formation energies 0.1 eV per atom below their measured enthalpies, and made volumes 5% too small, on average. Its competing phases and elements may have used any of our builds. Put on one zero, their energies agreed within 0.13 meV per atom in nine of ten, but about one magnetic run in fifty ended in another state."}, "notes": ["The values with spin–orbit coupling rest on a further run, with no atom moved. All the others leave it out.", "The hull is built from a list of measured and predicted phases of these elements, in the same method. Most of those were relaxed by a learned potential and then loosely by DFT, which in a few left the potential's cell as it was.", "The formation energy leaves out zero-point energy, which matters with so much hydrogen.", "The cohesive energy is relative to free atoms, and not to free molecules.", "A label such as H1 counts that element's sites, in the structure's order.", "In a crystal of molecules, the gap in r²SCAN+rVV10 was typically 35 to 45% narrower than by G₀W₀ in our tests."], "values": {"formation_energy_eV_per_atom": -1.002, "energy_above_hull_meV_per_atom": 0, "cohesive_energy_eV_per_atom": 3.0, "band_gap_eV": 2.28, "gap_is_direct": true, "least_direct_gap_eV": 2.28, "density_g_per_cm3": 2.57, "volume_Å3_per_atom": 17.15, "magnetic_order": "none", "formation_energy_with_spin_orbit_eV_per_atom": -1.0, "band_gap_with_spin_orbit_eV": 2.28, "least_direct_gap_with_spin_orbit_eV": 2.28, "dimensions_of_bonding": 0, "is_polar": false, "nearest_neighbours_Å": {"O–H": 0.98, "H–Cl": 2.2, "Sb–Cl": 2.37}, "neighbours": {"Sb": "6 Cl (2 at 2.37, 2 at 2.40 and 2 at 2.41 Å) [SbCl₆ octahedron]", "O": "3 H (2 at 0.98 and 1 at 1.21 Å)", "H1": "2 O at 1.21 Å (179° apart)", "H2": "1 O at 0.98 Å, facing 1 Cl at 2.31 Å (O–H···Cl 164°)", "H3": "1 O at 0.98 Å, facing 1 Cl at 2.20 Å (O–H···Cl 169°)", "Cl1 and Cl2": "1 H at 2.20 to 2.31 Å (bonded to another atom) and 1 Sb at 2.40 to 2.41 Å", "Cl3": "1 Sb at 2.37 Å"}, "lowest_mixture_of_other_formulas": [{"formula": "(H3O)SbCl6·2H2O", "space_group": "P2_1/c", "share_of_atoms": 0.607, "formation_energy_eV_per_atom": -1.023, "structure_is_by_analogy": true}, {"formula": "SbCl5", "space_group": "P2_1/c", "share_of_atoms": 0.214, "formation_energy_eV_per_atom": -0.907, "structure_is_from": "the Materials Project"}, {"formula": "(H3O)Cl", "space_group": "R3m", "share_of_atoms": 0.179, "formation_energy_eV_per_atom": -0.969, "structure_is_from": "the Materials Project"}], "energy_above_that_mixture_meV_per_atom": -13}, "structure": {"cell": {"a": 11.912, "b": 6.892, "c": 13.399, "beta": 119.18}, "sites": [["Sb", "4c", 0.25, 0.25, 0], ["O", "8f", 0.0041, 0.2378, 0.1619], ["H", "4e", 0, 0.2364, 0.25], ["H", "8f", 0.0672, 0.1678, 0.3999], ["H", "8f", 0.0005, 0.3709, 0.1349], ["Cl", "8f", 0.0227, 0.3162, 0.9036], ["Cl", "8f", 0.2119, 0.0413, 0.5767], ["Cl", "8f", 0.2749, 0.4292, 0.1605]], "relaxed_in": "r²SCAN+rVV10", "before_relaxation": {"source": "a calculated one from the Materials Project", "space_group": "C2/c", "cell": {"a": 12.167, "b": 7.238, "c": 13.564, "beta": 114.09}, "sites": [["Sb", "4c", 0.25, 0.25, 0], ["O", "8f", 0.0196, 0.2071, 0.1695], ["H", "4e", 0, 0.2184, 0.25], ["H", "8f", 0.051, 0.2213, 0.3992], ["H", "8f", 0.0872, 0.2818, 0.1669], ["Cl", "8f", 0.037, 0.2907, 0.9076], ["Cl", "8f", 0.2191, 0.0464, 0.5676], ["Cl", "8f", 0.2458, 0.403, 0.1588]]}}, "notes_on_the_results": {"notes": ["DFT reaches this structure both by itself and after a learned potential has taken the relaxation's first steps. No distortion of lower symmetry was looked for, except any that an order of spins or orbitals brings, so the crystal may be unstable against one.", "The strongest bonds, judged by their lengths, form separate SbCl₆ and H₅O₂ groups, and the shortest contact between those is H–Cl at 2.20 Å. Between atoms other than H it is O–Cl at 3.17 Å.", "The formation energy is relative to rhombohedral Sb, O₂ molecules, H₂ molecules and Cl₂ molecules.", "Another structure of this formula, one from the Materials Project in space group P-1, lies 1 meV per atom above the crystal, which counts as a tie, and has nearly the same volume.", "No moments survive from a start with parallel spins.", "The band gap is direct, at Γ."]}, "run_times": {"relaxation_and_ground_state": ["r²SCAN+rVV10 single point, 2 runs (28 atoms, 24 k-points, spin-polarised): 5 to 13 s each on 16 vCPUs.", "r²SCAN+rVV10 single point (28 atoms, 15 k-points): 17 s on 4 vCPUs (Intel Xeon).", "r²SCAN+rVV10 relaxation, 4 runs (28 atoms): from 6 s (15 k-points, 2 steps) to 35 s (24 k-points, 14 steps) on 16 vCPUs, summing to 73 s.", "r²SCAN+rVV10 single point with band energies, 2 runs (28 atoms, 24 k-points): 4 s (bands at 5 k-points) and 16 s (bands at 54 k-points) on 16 vCPUs.", "r²SCAN+rVV10+SOC single point with band energies (28 atoms, 15 k-points, bands at 11 k-points): 31 s on 16 vCPUs (Intel Xeon).", "Together these used 39 vCPU-minutes."]}}